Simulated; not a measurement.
{"formula": "TiNbMoMn", "space_group": "F-43m", "property": "orbital make-up of the electronic states", "method": {"name": "r²SCAN, with Löwdin's projections of the states", "program": "our DFT code", "known_error": "In our tests on 61 crystals, our DFT code and VASP agreed within 0.05 eV on a centre and 1 point on a share nine times in ten, but another choice of orbitals often changes a share by 10 to 60% of itself, and typically moves a centre by 0.1 eV, or by 0.3 for an early metal's d and 0.7 for a metal's p."}, "notes": ["Our DFT code projects the states on free atoms' orbitals, made orthogonal by Löwdin's method, and our own script averages over energy, so counts and shares are approximate.", "A shell's centre is the mean energy of the middle 80% of its filled states, over all its element's atoms, and its marks are the means around their 10% and 90% points. Its count includes its share of the bonds, so a formally empty shell has one too.", "Energies are from the Fermi level, and states are counted down to −12 eV, or −17 for Ti 3d, Nb 4d and Mo 4d. A shell may have gaps between its marks, so its centre is a mean and needn't be a level. Weight in a distant band can pull a mark far out, and the centre too.", "Densities of states are of both spins, and are converged to about 5%, except beside narrow peaks and in dips. Those at the Fermi level are averaged over about 0.1 eV, so beside a steep edge they take in its tail.", "The rest of the states lies in shells that aren't named, such as most elements' outer s, or in no orbital, as between the atoms. Most metals' empty p shells aren't projected on, so their neighbours' counts and shares take in part of that weight.", "The remaining notes are on the crystal's structure and ground state.", "r²SCAN can give a metal moments that are too large, or that the real one lacks, and can choose the wrong order."], "caution": "The crystal's structure or ground state is in some doubt; see the notes after the results.", "structure": {"cell": {"a": 6.304}, "sites": [["Ti", "4a", 0, 0, 0], ["Nb", "4b", 0.5, 0.5, 0.5], ["Mo", "4c", 0.25, 0.25, 0.25], ["Mn", "4d", 0.75, 0.75, 0.75]], "relaxed_in": "r²SCAN", "starting_structure": "a calculated one from the Alexandria database"}, "values": {"filled_shells": {"Ti 3d": {"electrons_per_atom": 2.8, "centre_eV": -1.68, "lower_mark_eV": -3.5, "upper_mark_eV": -0.3}, "Nb 4d": {"electrons_per_atom": 4.4, "centre_eV": -2.16, "lower_mark_eV": -3.9, "upper_mark_eV": -0.5}, "Mo 4d": {"electrons_per_atom": 5.5, "centre_eV": -1.96, "lower_mark_eV": -3.7, "upper_mark_eV": -0.7}, "Mn 3d": {"electrons_per_atom": 5.7, "centre_eV": -2.37, "lower_mark_eV": -3.6, "upper_mark_eV": -0.5}}, "states_at_the_fermi_level_per_eV_per_atom": 1.06, "mean_states_per_eV_per_atom_in_ranges_from_the_fermi_level": {"−1.5 to 0 eV": 1.23, "−0.3 to 0 eV": 1.07, "0 to 0.3 eV": 0.8, "0 to 1.5 eV": 0.82}, "shares_at_the_fermi_level_percent": {"Mn 3d": 33, "Ti 3d": 23, "Nb 4d": 18, "Mo 4d": 12, "the rest": 14}, "states_at_the_fermi_level_per_eV_per_atom_of_its_element": {"Ti 3d": 0.99, "Nb 4d": 0.76, "Mo 4d": 0.49, "Mn 3d": 1.39}}, "ground_state": {"method": "r²SCAN", "program": "our DFT code", "energy_above_hull_meV_per_atom": 72, "magnetic_order": "antiferromagnetic", "kind_of_order_is_decided_in_this_method": false}, "notes_on_the_results": {"notes": ["Within 1.5 eV of the Fermi level the density of states, per eV and atom and averaged over about 0.1 eV, is highest (1.85) at −1.45 eV. It stays above half of that from −1.93 to +0.08 eV, which reaches beyond those 1.5 eV. Within 1.5 eV of the Fermi level it is lowest (0.58) at +1.20 eV.", "The remaining notes are on the crystal's structure and ground state.", "The magnetic order is undecided, since the lowest states are too close to rank with confidence.", "In its magnetic order, a distortion strains the crystal by up to 1.0%, which is averaged out in the structure that is given."]}, "run_times": {"this_property": ["Our DFT code, r²SCAN single point with density of states (8 atoms, 384 k-points, 2,475-point k-mesh for the density of states, spin-polarised): 33 s on 16 vCPUs (AMD EPYC)."]}}